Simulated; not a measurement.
{"formula": "Au4Zn", "space_group": "I4/m", "property": "optical response and colour of a metal", "method": {"name": "r²SCAN", "program": "dft", "known_error": "In our tests on 21 metals, its reflectance near 633 nm missed the measured one by 4 percentage points in the median, but by 19 to 28 in copper, TiN and AuAl₂, and in an earlier test by 38 in VN."}, "notes": ["The spectrum is that of independent particles, without local fields or spin–orbit coupling. The free electrons' damping isn't calculated, but taken as 0.1 eV. The transitions between bands are smeared by 0.1 eV, and their lifetimes, which would smooth peaks and dips, are left out.", "A reflectance is a flat surface's at normal incidence, and the colour is that of its mirror reflection in daylight. They and ε are means over polarisations. The film is free-standing and has that mean ε, and the sunlight is AM1.5G. The sphere is far smaller than the wavelength, and a value for a range is a mean over photon energy. The dip is the lowest clear local minimum from 390 to 750 nm, and its place is only rough.", "r²SCAN puts the filled d bands of Au too high, so any transitions from them begin too low, in a true metal by some tenths of an eV.", "The lowest plasmon is taken as the first energy at which ε₁ rises through zero with an ε₂ under 2, or under 5 if that zero is sharp."], "structure": {"cell": {"a": 6.495, "c": 3.998}, "sites": [["Au", "8h", 0.2057, 0.4002, 0], ["Zn", "2a", 0, 0, 0]], "relaxed_in": "r²SCAN", "starting_structure": "a guess, made by putting other elements into a known structure and scaling its cell"}, "values": {"unscreened_plasma_energy_of_free_electrons_eV": 8.74, "least_unscreened_plasma_energy_over_polarisations_eV": 8.55, "polarisation_of_plasmon_and_onset": "none, as they are those of the mean ε", "lowest_plasmon_eV": null, "interband_onset_eV": null, "reflectance_percent": {"450 nm": 42, "550 nm": 75, "633 nm": 90, "650 nm": 91}, "permittivity_at_633_nm": {"ε1": -14, "ε2": 3.0}, "dip_in_reflectance": {"wavelength_nm": 460, "reflectance_percent": 42}, "interband_ε2": {"0.5 eV": 61, "0.75 eV": 20, "1 eV": 10, "1.25 eV": 4.6, "1.5 eV": 2.4, "2 eV": 2.0, "3 eV": 8.6, "5 eV": 4.0}, "plasmonic_quality_−ε1/ε2_at_633_nm": 4.7, "colour_CIELAB": {"L*": 88, "a*": 7, "b*": 29, "C*": 30}, "sunlight_absorbed_by_an_opaque_piece_percent": 18, "daylight_through_a_10_nm_film_percent": 58, "width_of_hyperbolic_range_eV": 0.0, "absorption_of_a_small_sphere_in_water_um2_per_um3": {"400 to 700 nm": 30, "700 to 1350 nm": 0.81}, "mean_interband_ε2_from_800_to_2500_nm": 15}, "ground_state": {"method": "r²SCAN", "program": "dft", "energy_above_hull_meV_per_atom": 25, "magnetic_order": "none"}, "notes_on_the_results": {"notes": ["The free electrons' plasma energy is 8.74 eV (8.8 across c and 8.5 along c). The mean ε₁ first rises through zero at 5.10 eV, but with an ε₂ of 4.1 that is too damped to count as a plasmon. With such a loss a zero counts only if its width is under a fifth of its energy, and this one's width is 3.52 eV. The mean ε has no plasmon up to 23 eV.", "Up to 8 eV, the mean ε₂ of the transitions between bands has a local peak of 8.8 at 3.2 eV. It is already over 1 at 0.3 eV, the lowest energy that is looked at, so no onset is given.", "Between 0.5 and 5 eV, a small sphere of it in water absorbs with its most prominent peak at 2.36 eV, where its cross-section for each volume is 60 μm² per μm³ and ε is −4.4 + 3.7i. By 5 eV that cross-section has risen further, to 80. The sphere's plasmon needs ε₁ near −3.5 and a small ε₂."]}, "run_times": {"this_property": ["r²SCAN single point with independent-particle optics (5 atoms, 768 k-points, 384-point k-mesh for the optics, 72 bands, k·p interpolation between the k-points): 2.4 min on 4 vCPUs (Intel Xeon)."]}}